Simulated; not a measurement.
{"formula": "SrMg2CrN4", "space_group": "Pmn2_1", "property": "Seebeck coefficient against doping and temperature", "of": {"carriers": "holes"}, "method": {"name": "Boltzmann equation at a constant relaxation time, on r²SCAN's bands with spin–orbit coupling", "program": "The DFT code and BoltzTraP2 26.3.1", "known_error": "In our only tests with gaps over 1 eV in r²SCAN, on three oxides and TiCoSb, whose gaps reach 2.2 eV, it fell short of all 14 measured coefficients, typically by a third."}, "notes": ["BoltzTraP2 interpolated the bands from 142 k-points that symmetry leaves distinct, and misses further points near the edges by about 2 meV.", "Each mass is that of one parabolic band with as many holes and the same conductivity or Seebeck coefficient.", "The values without an axis are for grains of all orientations side by side.", "While one sign of carrier conducts, the coefficient depends on how the relaxation time changes with energy, and not on its length. The second set of values has scattering in proportion to the density of states, which in doped crystals missed measurements by more, nearly always falling short, and sometimes had the wrong sign.", "Doping only moves the Fermi level in the static crystal's bands, which is crude at 10²¹ per cm³. Phonon drag and polarons are left out, and whether the crystal can be so doped or so heated isn't calculated.", "The remaining notes are on the crystal's structure and ground state.", "The gap in r²SCAN is typically 20 to 30% too narrow, by our tests."], "caution": "Some of these results are doubtful; see the notes after them.", "values": {"net_doping_per_cm3": [1e+18, 1e+19, 1e+20, 1e+21], "seebeck_coefficient_microvolt_per_K": {"300 K": [611, 414, 228, 115], "600 K": [749, 551, 357, 185], "900 K": [810, 611, 414, 224]}, "seebeck_coefficient_with_scattering_by_density_of_states_microvolt_per_K": {"300 K": [534, 337, 149, 27], "600 K": [642, 444, 249, 89], "900 K": [714, 516, 320, 141]}, "seebeck_coefficient_by_axis_microvolt_per_K": {"a": {"300 K": [658, 461, 278, 147], "600 K": [792, 593, 397, 208], "900 K": [832, 633, 435, 238]}, "b": {"300 K": [613, 416, 234, 130], "600 K": [764, 566, 372, 199], "900 K": [822, 624, 426, 234]}, "c": {"300 K": [591, 393, 203, 74], "600 K": [706, 508, 314, 148], "900 K": [776, 578, 381, 198]}}, "conductivity_over_relaxation_time_1e18_per_ohm_m_s": {"300 K": [0.013, 0.13, 1.3, 11], "600 K": [0.011, 0.11, 1.1, 9.7], "900 K": [0.0088, 0.088, 0.87, 8.2]}, "conductivity_over_relaxation_time_by_axis_1e18_per_ohm_m_s": {"a": {"300 K": [0.0088, 0.089, 0.92, 12], "600 K": [0.011, 0.11, 1.1, 12], "900 K": [0.01, 0.1, 1.0, 10]}, "b": {"300 K": [0.0092, 0.092, 0.88, 8.1], "600 K": [0.0081, 0.081, 0.8, 7.7], "900 K": [0.007, 0.07, 0.7, 6.7]}, "c": {"300 K": [0.022, 0.22, 2.1, 12], "600 K": [0.014, 0.14, 1.3, 9.9], "900 K": [0.0092, 0.092, 0.9, 7.7]}}, "undoped_seebeck_coefficient_microvolt_per_K": {"900 K": 195}, "undoped_seebeck_coefficient_with_scattering_by_density_of_states_microvolt_per_K": {"900 K": 560}, "undoped_seebeck_coefficient_by_axis_microvolt_per_K": {"a": {"900 K": 198}, "b": {"900 K": 446}, "c": {"900 K": 45}}, "undoped_conductivity_over_relaxation_time_1e18_per_ohm_m_s": {"900 K": 0.00013}, "undoped_conductivity_over_relaxation_time_by_axis_1e18_per_ohm_m_s": {"a": {"900 K": 0.00016}, "b": {"900 K": 9e-05}, "c": {"900 K": 0.00015}}, "undoped_carriers_of_each_sign_per_cm3": {"900 K": 8900000000000000.0}, "fermi_level_below_the_valence_band_top_eV": {"300 K": [-0.12, -0.06, 0.01, 0.12], "600 K": [-0.31, -0.19, -0.06, 0.08], "900 K": [-0.53, -0.35, -0.17, 0.02]}, "conductivity_mass_in_electron_masses": {"300 K": [2.1, 2.1, 2.2, 2.6], "600 K": [2.6, 2.6, 2.6, 2.9], "900 K": [3.2, 3.2, 3.2, 3.5]}, "seebeck_mass_in_electron_masses": {"300 K": [2.5, 2.5, 2.6, 4.3], "600 K": [3.6, 3.6, 3.7, 4.2], "900 K": [3.9, 3.9, 3.9, 3.9]}, "highest_power_factor_over_relaxation_time_1e10_W_per_m_K2_s": {"300 K": 14, "600 K": 33, "900 K": 41}, "doping_at_that_power_factor_per_cm3": {"300 K": 1e+21, "600 K": 1e+21, "900 K": 1e+21}, "seebeck_coefficient_at_that_power_factor_microvolt_per_K": {"300 K": 115, "600 K": 185, "900 K": 224}, "gap_of_these_bands_eV": 1.86}, "structure": {"cell": {"a": 7.235, "b": 5.597, "c": 5.391}, "sites": [["Sr", "2a", 0, 0.1592, 0], ["Mg", "4b", 0.2433, 0.333, 0.4862], ["Cr", "2a", 0, 0.8011, 0.4772], ["N", "2a", 0, 0.1175, 0.512], ["N", "2a", 0, 0.739, 0.1604], ["N", "4b", 0.1924, 0.6755, 0.6116]], "relaxed_in": "r²SCAN", "starting_structure": "a calculated one from the Alexandria database"}, "ground_state": {"method": "r²SCAN", "program": "dft", "energy_above_hull_meV_per_atom": 43, "magnetic_order": "none"}, "notes_on_the_results": {"notes": ["The bands have a gap of 1.86 eV, against a gap of 1.87 eV without spin–orbit coupling.", "Within 0.3 eV of their top, the valence bands have maxima at the zone-boundary point k = (0, 0.5, 0) (one valley), at a point near k = (0, 0.5, 0.31) (2 valleys, 0.09 eV lower), at the zone-boundary point k = (0, 0.5, 0) (one valley, 0.12 eV lower), at a point near k = (0, 0.5, 0.12) (2 valleys, 0.14 eV lower) and further off at other points. Here k is in the reciprocal axes of the conventional cell. Valleys with a barrier of under 15 meV between them count as one.", "The undoped values hang on the gap, and the coefficient above all on the assumption that electrons and holes have the same relaxation time. At 900 K they hold only for a perfect crystal, since a real one's defects can outnumber so few carriers. At 900 K the coefficient can be tens of μV/K off, since the sums count no state over 18 kT from the Fermi level. At 300 and 600 K the gap is too wide for the sums to give them.", "The highest power factor is sought among the dopings of 10¹⁷ to 10²¹ per cm³ that give the coefficient the carriers' own sign, and leave the Fermi level within 0.5 eV of the gap. At 300, 600 and 900 K it is still rising at one of those limits."]}, "run_times": {"this_property": ["r²SCAN+SOC single point with band energies, 2 runs (16 atoms, 48 k-points): 34 s (bands at 45 k-points) and 72 s (bands at 137 k-points) on 16 vCPUs (Intel Xeon).", "BoltzTraP2, band interpolation and Boltzmann transport (16 atoms, 22 bands, 142 irreducible k-points): 6 s on 4 vCPUs (Intel Xeon).", "BoltzTraP2, band interpolation and search for valleys (16 atoms, 22 bands, 142 irreducible k-points): 3 s on 4 vCPUs (Intel Xeon).", "Together these used 29 vCPU-minutes."]}}